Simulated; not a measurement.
{"film": "amorphous SiBCN with 8% H", "guest": "Zr", "method": "Plane-wave PAW DFT in our DFT code, at Γ, in fixed periodic cells with one added atom of the guest. Many starts were proposed by a learned potential, and r²SCAN found every structure here, with a cutoff of 330 eV, coarse grids and a held total spin. Energies are single points at those structures, with a free spin and the program's search for lower electronic states, in r²SCAN, r²SCAN+rVV10 and PBEsol at 570 eV, and in HSE06 and DD-PBE0 at 510 eV. (The cutoffs are smooth, and the program's warnings quote their upper ends, 10% higher.) Another method may prefer another site, spin or path than r²SCAN's. DD-PBE0 is PBE0 with 1/ε∞ of exact exchange, here 0.27. A full shell with a wide gap was tested for a magnetic state only in r²SCAN. There is no spin–orbit coupling, and no thermal or zero-point term. A cell's highest filled and lowest empty Kohn–Sham levels are given where they lie at the guest, shifted for its images, which can put them outside the gap.", "cells": "The film is modelled by 5 periodic cells, with no surface, which were chosen from 12 for a low energy and a wide gap. Each was built from chosen groups, with no dangling bond, by Wooten, Winer and Weaire's bond switching on our own rough springs, at a chosen 2.3 g/cm³, so its chemistry is assumed, and a deposited film has more defects. The learned potential PET-MAD-S 1.6 then relaxed each, with or without a brief anneal, and kept whichever of 20 or more local disturbances lowered it, and r²SCAN+rVV10 relaxed it to zero stress. This record uses 3 of them. Once relaxed, the first has a threefold Si, a twofold B and two threefold C, and the second a twofold N.", "check_against_measurements": "We found no measured energy of solution or charge level to check these against. Ten ions' bonds in silica, two silicate glasses and As₂Se₃ were a mean of 3.7% from those in X-ray absorption, and mostly too long, which missed our mark of 3%. The measured ions have compensating charges nearby, which these lack, and six are in a glass of another composition.", "known_errors": "Cells scatter by a median 0.14 eV, and in 10 trials another seed's first search moved the stablest energy by a mean of 0.15 eV (each about 6% of a typical one), and at worst by 0.65 eV. In cells four times as large, 9 energies at charge +1 moved by a mean of 0.02 eV (about 1%), 16 at +2 by 0.10 eV (2%), and 10 at higher charges by 0.25 eV (5%), and at worst by 0.53 eV. About a tenth of charged sites have a potential that is centred away from the guest, and can be further off. VASP's r²SCAN, at the same structures, differed from 21 energies of solution by a mean of 0.04 eV (1.5%). A search twice as hard found a site over 0.1 eV lower for 16 of 81 charges, and ended that much higher for 3. Real films have rarer and deeper sites, and other defects, than a few small cells do, and their density may differ.", "film_alone": {"atoms_in_a_cell": {"Si": 28, "B": 24, "N": 54, "C": 8, "H": 10}, "density_g_per_cm3": 2.4, "r²SCAN_permittivity_at_Γ_as_a_median_of_three_cells": {"static": 6.78, "optical": 3.76}, "gap_at_Γ_eV": {"r²SCAN": 2.57, "r²SCAN+rVV10": 2.55, "PBEsol": 2.1, "HSE06": 3.32, "DD-PBE0": 4.23}, "flaws_summed_over_these_cells": {"Si with 3 bonds": 1, "Si with 5 bonds": 1, "B with 2 bonds": 1, "N with 4 bonds": 4, "C with 3 bonds": 2, "N with 2 bonds": 1, "B with 4 bonds": 2}}, "definitions": "An energy of solution is that of moving one atom from its own crystal (hcp Zr, relaxed in each semilocal method on a dense mesh), or from the vacuum, to the lowest site found in a cell. Any electrons go to or from the middle of that method's gap. A real contact sets another Fermi level, and each eV higher adds the charge × 1 eV, so a negative energy needn't mean that the metal dissolves. A charge is the whole cell's, and needn't be the guest's oxidation state. Its images are corrected by Kumagai and Oba's scheme. Charges from 0 to +4 were tried. A learned potential relaxed over 100 starts in a cell, in its voids and its bonds, and at each charge r²SCAN relaxed the lowest few and some others. The guest replaces no atom, so a slow reaction with the film could end lower. A charge has values only if r²SCAN leaves no loose electron, hole or spin in the film in at least half of the cells, though the film's own bonds may take up or give a pair of electrons. A level under 0 or over the gap lies in a band. Two of the film's atoms count as bonded up to 0.33 Å over their covalent radii's sum, unless both are Si, Ge, B or P and they share two or more N, O or C neighbours. A bond is listed as broken or made only if their distance also changes by over 0.5 Å, and a metal's contacts with metals, Si or Ge aren't listed.", "stablest_charge_at_mid-gap": {"r²SCAN": "+1", "r²SCAN+rVV10": "+1", "PBEsol": "+1", "HSE06": "+1", "DD-PBE0": "+1"}, "references'_moments_μB": {"the_free_atom": 4.0}, "mean_charge_levels_over_the_valence_edge_eV": {"r²SCAN": {"+2/+1": 0.52, "+1/0": 1.42}, "r²SCAN+rVV10": {"+2/+1": 0.53, "+1/0": 1.41}, "PBEsol": {"+4/+2": -0.6, "+2/+1": 0.46, "+1/0": 1.09}, "HSE06": {"+4/+2": 0.03, "+2/+1": 1.03, "+1/0": 1.91}, "DD-PBE0": {"+4/+2": 0.5, "+2/+1": 1.49, "+1/0": 2.39}}, "methods_agree_on": {"the_stablest_charge": true, "the_sign_from_its_crystal": true, "the_sign_from_the_free_atom": true}, "by_charge": {"+4": {"mean_from_its_crystal_eV": {"r²SCAN": 1.32, "r²SCAN+rVV10": 1.13, "PBEsol": 1.06}, "mean_from_the_free_atom_eV": {"r²SCAN": -4.34, "r²SCAN+rVV10": -4.82, "PBEsol": -5.73, "HSE06": -4.85, "DD-PBE0": -4.88}, "r²SCAN_lowest_sites": {"cell 1": {"from_its_crystal_eV": 2.2, "charge_correction_in_that_eV": 3.25, "film's_bonds_changed": {"broken": {"Si–N": 5, "B–C": 1, "N–H": 1}, "made": {"Si–N": 4, "Si–C": 1, "B–N": 1, "N–H": 1}}, "guest's_Bader_charge_e": 2.38, "cell's_moment_μB": 0, "lowest_empty_level": {"over_the_film's_valence_edge_eV": -0.81, "share_on_the_guest": 0.4}}, "cell 2": {"charge_correction_in_that_eV": 3.33, "film's_bonds_changed": {"broken": {"Si–N": 2}, "made": {"Si–N": 2, "B–N": 1}}, "guest's_Bader_charge_e": 2.45, "cell's_moment_μB": 0, "lowest_empty_level": {"over_the_film's_valence_edge_eV": 0.04, "share_on_the_guest": 0.51}}, "cell 3": {"from_its_crystal_eV": 1.72, "charge_correction_in_that_eV": 3.52, "film's_bonds_changed": {"broken": {"Si–C": 1, "Si–N": 1, "B–C": 1}, "made": {"Si–N": 2, "B–N": 1}}, "guest's_Bader_charge_e": 2.28, "cell's_moment_μB": 0, "lowest_empty_level": {"over_the_film's_valence_edge_eV": -0.22}}}}}, "doubts": ["Some of these results are doubtful; see the notes after them."], "notes_on_the_results": {"doubts": ["At charge 0 in cell 1, the guest binds to or undoes a flaw of the cell's own (C with 3 bonds, Si with 3 bonds), which may hold some of the charge, and may be rarer in a real film.", "At charge 0 in cell 1, a site that was lower only by the film's own settling was passed over.", "At charge 0 in cell 2, the guest binds to or undoes a flaw of the cell's own (N with 2 bonds), which may hold some of the charge, and may be rarer in a real film.", "At charge 0 in cell 3, the guest binds to or undoes a flaw of the cell's own (N with 4 bonds), which may hold some of the charge, and may be rarer in a real film.", "At charge 0, the cells' sites rank quite differently in PBEsol than in r²SCAN, so the mean there is probably too high, and its levels unsure.", "At charge +1 in cell 1, the guest binds to or undoes a flaw of the cell's own (C with 3 bonds, N with 4 bonds, Si with 3 bonds, Si with 5 bonds), which may hold some of the charge, and may be rarer in a real film.", "At charge +1 in cell 1, a site that was lower only by the film's own settling was passed over.", "At charge +1 in cell 2, the guest binds to or undoes a flaw of the cell's own (N with 2 bonds), which may hold some of the charge, and may be rarer in a real film.", "At charge +1 in cell 3, the guest binds to or undoes a flaw of the cell's own (N with 4 bonds), which may hold some of the charge, and may be rarer in a real film.", "At charge +2 in cell 1, the guest binds to or undoes a flaw of the cell's own (C with 3 bonds, N with 4 bonds, Si with 3 bonds, Si with 5 bonds), which may hold some of the charge, and may be rarer in a real film.", "At charge +2 in cell 1, the film ends 1.07 eV lower in r²SCAN once the guest is taken out again, and that gain isn't counted.", "At charge +2 in cell 2, the guest binds to or undoes a flaw of the cell's own (N with 2 bonds), which may hold some of the charge, and may be rarer in a real film.", "At charge +2 in cell 3, the guest binds to or undoes a flaw of the cell's own (N with 4 bonds), which may hold some of the charge, and may be rarer in a real film.", "At charge +2, the cells' sites rank quite differently in PBEsol than in r²SCAN, so the mean there is probably too high, and its levels unsure.", "At charge +3 in cell 1, the guest binds to or undoes a flaw of the cell's own (C with 3 bonds, N with 4 bonds, Si with 3 bonds, Si with 5 bonds), which may hold some of the charge, and may be rarer in a real film.", "At charge +3 in cell 1, the charge may only just stay at the guest, as it didn't in the search's first look, which can have been at another site.", "At charge +3 in cell 1, the film ends 1.07 eV lower in r²SCAN once the guest is taken out again, and that gain isn't counted.", "At charge +3 in cell 2, in r²SCAN, r²SCAN+rVV10, PBEsol and HSE06, a hole lies in the film, or in a new bond between its anions.", "At charge +3 in cell 2, in DD-PBE0, much of the spin lies in the film, away from the guest.", "At charge +3 in cell 2, the guest binds to or undoes a flaw of the cell's own (N with 2 bonds), which may hold some of the charge, and may be rarer in a real film.", "At charge +3, the cells' sites rank quite differently in HSE06 and DD-PBE0 than in r²SCAN, so the mean there is probably too high, and its levels unsure.", "At charge +4 in cell 1, the guest binds to or undoes a flaw of the cell's own (C with 3 bonds, N with 4 bonds, Si with 3 bonds, Si with 5 bonds), which may hold some of the charge, and may be rarer in a real film.", "At charge +4 in cell 1, the film ends 1.07 eV lower in r²SCAN once the guest is taken out again, and that gain isn't counted.", "At charge +4 in cell 2, the guest binds to or undoes a flaw of the cell's own (N with 2 bonds), which may hold some of the charge, and may be rarer in a real film.", "At charge +4, the cells' sites rank quite differently in HSE06 and DD-PBE0 than in r²SCAN, so the mean there is probably too high, and its levels unsure."]}, "run_times": ["the guest's starting places, by geometry alone, 3 runs: 10 to 14 s each on 4 vCPUs (AMD EPYC 9755).", "relaxations with a learned potential, and not DFT, 30 runs (125 atoms): 4 to 30 s each on one shared H100.", "relaxations at each charge, in r²SCAN at the searches' cutoff, in our DFT code, 3 runs (125 atoms): 177 to 239 s each on one H100.", "single points in r²SCAN, then r²SCAN+rVV10, then PBEsol, with the search for lower states, in our DFT code, 18 runs (124 to 125 atoms): 41 to 417 s each on 8 vCPUs (AMD EPYC, AMD EPYC 9755).", "single points in HSE06, then DD-PBE0, with the search for lower states, in our DFT code, 3 runs (124 atoms): 13 to 15 s each on one H200.", "relaxations at each charge, in r²SCAN at the searches' cutoff, in our DFT code, 2 runs (125 atoms): 1,316 to 1,511 s each on 4 vCPUs (AMD EPYC 9755).", "relaxations of the film with the guest taken out, in r²SCAN at the searches' cutoff, in our DFT code, 6 runs (124 atoms): 108 to 657 s each on 4 vCPUs (AMD EPYC 9755).", "single points in r²SCAN, with the search for lower states, in our DFT code, 6 runs (124 atoms): 41 to 941 s each on 8 vCPUs (AMD EPYC 9755).", "single points in HSE06, then DD-PBE0, with the search for lower states, in our DFT code, 15 runs (125 atoms): 23 to 42 s each on one H100.", "the free atom in r²SCAN, in our DFT code (1 atoms): 1,480 s on 8 vCPUs (AMD EPYC 9755).", "the free atom in r²SCAN+rVV10, in our DFT code (1 atoms): 1,393 s on 8 vCPUs (AMD EPYC 9755).", "the free atom in PBEsol, in our DFT code (1 atoms): 1,204 s on 8 vCPUs (AMD EPYC 9755).", "the free atom in HSE06, in our DFT code (1 atoms): 2,988 s on 8 vCPUs (AMD EPYC 9755).", "the free atom in DD-PBE0, in our DFT code (1 atoms): 1,433 s on 8 vCPUs (AMD EPYC 9755).", "the guest's own crystal, relaxed in r²SCAN, in our DFT code (2 atoms): 22 s on 8 vCPUs (AMD EPYC 9755).", "the guest's own crystal, relaxed in r²SCAN+rVV10, in our DFT code (2 atoms): 23 s on 8 vCPUs (AMD EPYC 9755).", "the guest's own crystal, relaxed in PBEsol, in our DFT code (2 atoms): 19 s on 8 vCPUs (AMD EPYC 9755)."]}